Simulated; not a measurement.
{"formula": "NdRu2B2", "space_group": "Fddd", "property": "electric field gradients and quadrupole couplings", "method": {"name": "r²SCAN", "program": "our DFT code", "known_error": "In our tests on 74 crystals, 83 quadrupole couplings of various elements lay typically 10% from the measured ones, and within 25% four times in five, though small ones can be far off."}, "notes": ["The gradients are for atoms at rest. Vzz is the tensor's principal value of largest size. A coupling is the size of eQVzz/h, for the isotope's tabulated quadrupole moment Q (Stone, IAEA, INDC(NDS)-0833, 2021).", "In our tests on five metals of lanthanides with 4f in the core, each relaxed in both codes, our DFT code's and VASP's gradients at atoms other than the lanthanide and Pt differed by up to a quarter, and small ones and their asymmetries by more.", "Any hyperfine field from the 4f moments of Nd is left out.", "The remaining notes are on the crystal's structure and ground state.", "Nd is calculated as trivalent, with its 4f electrons held in the core, so their moment and levels are left out. Its PAW file is pslibrary's, regenerated with an added f projector that was set by agreement with VASP."], "caution": "Some of these results are doubtful; see the notes after them.", "values": {"sites": {"Nd": {"Vzz_1e21_V_per_m2": null}, "Ru": {"Vzz_1e21_V_per_m2": 12.0, "asymmetry": 0.58, "isotope": "101Ru", "quadrupole_coupling_size_MHz": 133, "highest_NQR_line_MHz": 37.8}, "B": {"Vzz_1e21_V_per_m2": -1.13, "asymmetry": 0.7, "Vzz_axis": "at 19° to its shortest bond (to Ru)", "isotope": "11B", "quadrupole_coupling_size_MHz": 1.11, "highest_NQR_line_MHz": 0.596}}}, "structure": {"origin_choice": 2, "cell": {"a": 6.514, "b": 9.114, "c": 9.968}, "sites": [["Nd", "8a", 0.125, 0.125, 0.125], ["Ru", "16g", 0.125, 0.125, 0.4883], ["B", "16f", 0.125, 0.4428, 0.125]], "relaxed_in": "r²SCAN", "starting_structure": "a calculated one from the Materials Project"}, "ground_state": {"method": "r²SCAN", "program": "our DFT code", "energy_above_hull_meV_per_atom": 0, "magnetic_order_without_4f_moments": "none"}, "notes_on_the_results": {"notes": ["In 10²¹ V/m², Vzz comes out as +4.88 (asymmetry 0.86) at Nd. That isn't given as a value, since the 4f electrons are frozen as a round shell, which leaves out their own gradient.", "By Löwdin's projections, B's p orbital along the axis of Vzz holds 0.91 electrons, and the two across it 0.80 each on average. These counts move charge from anions to cations, so they compare only between sites with like neighbours, and to about 0.03 electron. In our tests an imbalance of under 0.2 electron followed the gradient poorly.", "At Ru, a coarser mesh of k-points may change the gradient by up to a quarter, or by 0.04 × 10²¹ V/m² where it is small.", "Where the asymmetry is near 1, Vzz's sign and axis say little."]}, "run_times": {"this_property": ["Our DFT code, r²SCAN single point with electric field gradients, 2 runs (10 atoms): 11 s (1,372 k-points) and 17 s (2,592 k-points) on 16 vCPUs (AMD EPYC).", "Our DFT code, r²SCAN single point (10 atoms, 576 k-points): 23 s on 4 vCPUs (AMD EPYC).", "Together these used 9.0 vCPU-minutes."]}}